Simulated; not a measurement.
{"material": "amorphous SiO₂/largely crystalline HfO₂ with an oxide layer of 75% Tb and 25% Ca", "family": "dipole layers between amorphous silica and largely crystalline hafnia", "design": {"dopant": "Tb", "codopant": "Ca", "share": 25}, "added_cations_1e14_per_cm2": {"Ca": 1.81, "Tb": 5.44}, "method": "Learned potentials made this structure. NEP89 quenched the two films, and PET-MAD relaxed them, and then, with every mass set to 25 u, melted the middle of the stack at 5000 K, held it at 3200 K for 4.5 ps, cooled it to 1400 K in 9 ps and then to 100 K, and relaxed it. r²SCAN in our DFT code at 500 eV (PAW, Γ point, dipole correction) then relaxed it for up to 12 steps, towards 0.12 eV/Å. Atoms tagged 0 stayed where the potentials put them, and those tagged 2 moved as one body. The undoped stacks' and crystalline oxides' values were calculated beforehand in our DFT code, with the same PAW files. A threshold shift is the vacuum step of a blank, which is the same stack with a layer of HfO₂, less this stack's. The learned potential is poor for open 4f shells, so it melted Y in place of Tb, and only the DFT relaxation tells the two apart. There Tb is trivalent, with its 4f electrons held in the core, so their levels are left out of the gap.", "check_against_measurements": "This method missed its check: for six elements, differences between mean shifts were 0.32 V off, where 0.25 was allowed and predicting no change gives 0.44. That supports a large change's direction, and not its size. The other quantities are unchecked. No measured shift was compared for Ca. No measured shift was compared for Tb.", "limits": "There is no silicon channel, gate metal or fixed charge, and the layer was put at the interface by hand. The potentials have no explicit long-range electrostatics. PET-MAD's energies favour large dipoles more than r²SCAN's do, so it probably exaggerates differences between layers. The slab's free faces can set its gap. The melt's height is fixed by an assumed volume for each oxide, which the added thickness mostly repeats.", "note": "This is one small glass. Its step scatters from glass to glass by 0.6 to 1.2 V, depending on the layer, so only the mean of many is a prediction. A state's shares are as our DFT code divides it among the atoms, and another division would give other shares.", "caution": "Some of these results are doubtful; see the notes after them.", "zero_of_the_shifts": "The blank only adds HfO₂ to HfO₂, which should shift nothing, yet its vacuum step lies 0.26 ± 0.05 V from that of the stack with no layer, for an unknown cause. So the zero of these shifts is unsure by about that much, and those from the blank were mostly more negative than the measured ones.", "threshold_shift_of_all_cells_V": {"mean": -0.544, "standard_error": 0.074, "cells": 127, "mean_from_the_stack_with_no_layer": -0.282}, "r2SCAN": {"vacuum_step_hafnia_less_silica_eV": -0.475, "slab_gap_eV": 4.182, "highest_filled_state_shares": {"Si": 0.0, "O": 0.95, "Hf": 0.04, "Tb": 0.0, "Ca": 0.0}, "lowest_empty_state_shares": {"Si": 0.02, "O": 0.54, "Hf": 0.38, "Tb": 0.06, "Ca": 0.01}, "threshold_shift_V": -0.917, "largest_force_left_eV_per_angstrom": 0.382, "dopants": {"Ca": {"effective_coordination_number": 6.23, "oxygen_bond_angstrom": 2.439, "share_of_its_oxygens_on_Si": 0.29, "share_of_its_oxygens_on_Hf": 0.79}, "Tb": {"effective_coordination_number": 5.53, "oxygen_bond_angstrom": 2.283, "share_of_its_oxygens_on_Si": 0.3, "share_of_its_oxygens_on_Hf": 0.89}}, "Si_O_Si_bridges": 45, "oxygens_on_one_Si": 7, "O_O_bonds": 0}, "structure_from_the_learned_potentials": {"cell_angstrom": [10.5, 10.5, 29.0], "elements": "Si O O O O O O O O O Si Si O Si O O O O O Si O O Si Si Si O O Si O O O O O Si Si Si Si O O O Si O Si O O Si O Si O O O O O O O Si Si O O Si O Si Si O O Si O O O O O Si Hf Hf O Hf Hf O O O Hf O Hf O O O O O O O O O O O Hf Hf O O O O O O O O O O O Hf O O O Hf O Hf Hf O Hf O O Hf O Hf Hf O O Hf O O Hf O O Hf Hf O Hf O O O Hf O Hf O O Hf Tb Ca O O O O O O Tb O O O Tb O Ca Tb O Tb Tb", "tags": "0100100000001111101000011001101000111101010101101010101100100110000111101112121222122222222111221122211212211212121112121222111221112121111212211111111111111111111", "positions_angstrom": [[1.001, 0.464, 6.217], [0.953, 9.556, 10.113], [0.733, 9.462, 5.59], [10.414, 1.648, 5.875], [2.783, 8.898, 12.076], [9.079, 9.995, 8.554], [3.467, 5.588, 7.429], [7.79, 6.24, 5.229], [2.524, 7.428, 5.604], [0.857, 7.606, 7.542], [3.625, 1.691, 6.68], [9.263, 5.832, 5.812], [9.726, 2.515, 12.36], [4.306, 9.498, 11.836], [8.325, 0.428, 11.977], [8.301, 4.59, 12.436], [7.374, 6.634, 11.519], [1.061, 4.887, 7.778], [0.602, 9.905, 12.682], [0.24, 6.236, 8.172], [2.949, 3.075, 7.167], [9.174, 3.035, 7.908], [0.988, 7.881, 5.939], [7.409, 5.024, 11.19], [2.499, 4.56, 11.062], [4.939, 6.402, 5.281], [7.831, 2.153, 5.851], [9.08, 3.568, 13.418], [0.129, 6.442, 9.762], [4.55, 7.909, 7.361], [4.956, 2.113, 10.026], [6.599, 3.22, 7.908], [0.977, 0.293, 7.823], [2.572, 4.368, 8.041], [9.056, 1.636, 11.177], [0.06, 0.007, 9.116], [0.805, 6.204, 11.236], [7.42, 8.914, 10.41], [10.41, 6.859, 5.219], [5.29, 8.119, 12.013], [3.802, 6.824, 6.396], [7.959, 2.374, 10.192], [9.294, 2.764, 6.285], [7.997, 4.813, 9.678], [5.089, 1.95, 6.013], [6.384, 7.721, 10.887], [2.835, 4.059, 9.57], [7.906, 3.385, 8.886], [2.597, 0.87, 11.604], [3.947, 0.714, 7.914], [4.855, 10.18, 13.18], [9.305, 6.053, 7.436], [10.241, 1.229, 10.135], [6.349, 5.993, 7.391], [2.491, 6.214, 11.125], [5.028, 3.04, 11.383], [7.565, 9.588, 8.885], [6.233, 4.165, 5.454], [0.09, 7.141, 12.291], [6.339, 5.727, 5.784], [6.504, 0.295, 8.659], [4.977, 0.696, 9.218], [1.688, 10.084, 11.502], [2.498, 0.951, 5.769], [7.126, 8.416, 7.866], [6.422, 2.822, 6.322], [9.533, 4.225, 5.559], [0.903, 4.532, 11.474], [5.589, 7.123, 9.643], [5.926, 4.379, 11.144], [4.635, 10.0, 10.314], [5.906, 7.376, 8.096], [3.554, 10.386, 16.58], [8.983, 8.38, 19.547], [9.827, 1.766, 17.451], [8.741, 7.034, 23.352], [5.222, 8.686, 19.476], [1.738, 8.288, 21.768], [3.479, 9.764, 20.207], [1.741, 0.313, 21.963], [3.49, 9.7, 22.252], [5.24, 8.288, 21.77], [0.343, 0.391, 18.404], [10.493, 5.884, 23.776], [3.49, 3.077, 23.723], [8.74, 5.561, 21.966], [10.49, 8.324, 23.725], [5.239, 3.037, 21.766], [6.986, 3.076, 23.722], [6.99, 8.326, 23.727], [3.492, 0.637, 23.776], [7.938, 2.812, 14.335], [4.843, 9.766, 17.927], [0.275, 7.356, 19.385], [3.49, 4.449, 22.251], [10.49, 9.699, 22.254], [1.88, 9.676, 17.921], [3.325, 4.08, 19.998], [10.491, 3.076, 23.721], [6.989, 0.637, 23.781], [1.741, 3.039, 21.767], [7.085, 9.294, 20.068], [1.434, 1.886, 19.182], [3.491, 5.886, 23.779], [6.901, 4.473, 20.073], [8.739, 8.288, 21.77], [5.242, 0.312, 21.962], [1.567, 8.843, 14.322], [1.61, 4.815, 17.337], [5.239, 5.563, 21.963], [3.595, 1.765, 17.689], [6.99, 9.699, 22.256], [9.249, 9.434, 17.804], [1.742, 7.033, 23.35], [4.753, 2.808, 16.534], [3.512, 7.177, 19.518], [8.478, 9.071, 15.904], [8.739, 0.312, 21.967], [7.994, 0.548, 15.641], [5.241, 1.784, 23.35], [5.883, 7.108, 18.511], [8.74, 1.784, 23.351], [5.24, 7.034, 23.352], [6.989, 5.887, 23.776], [6.541, 8.445, 16.16], [5.515, 8.294, 14.472], [4.81, 1.076, 15.42], [10.491, 0.636, 23.777], [1.741, 1.786, 23.35], [3.724, 8.661, 15.301], [0.023, 9.829, 20.103], [1.936, 8.335, 19.628], [6.989, 4.45, 22.251], [10.464, 4.446, 20.038], [10.491, 4.449, 22.251], [8.33, 6.636, 18.869], [10.092, 8.906, 14.7], [8.706, 4.414, 17.296], [8.646, 4.79, 19.253], [1.743, 5.564, 21.96], [8.353, 2.429, 16.348], [3.486, 8.327, 23.722], [8.739, 3.038, 21.768], [1.582, 3.847, 19.067], [6.802, 0.84, 13.723], [3.675, 1.577, 19.956], [4.88, 4.818, 17.291], [6.633, 2.619, 17.168], [2.028, 0.069, 15.15], [7.405, 9.056, 13.841], [1.615, 6.928, 15.136], [3.618, 3.667, 15.111], [4.97, 5.394, 19.415], [3.55, 3.659, 11.903], [8.739, 6.999, 16.022], [5.496, 2.214, 12.646], [9.178, 8.831, 12.555], [5.383, 6.385, 14.91], [3.294, 1.79, 13.633], [6.816, 6.297, 16.732], [10.072, 4.199, 14.499], [3.396, 5.67, 15.785], [10.445, 5.692, 15.986]]}, "structure_after_r2SCAN": {"cell_angstrom": [10.5, 10.5, 29.0], "elements": "Si O O O O O O O O O Si Si O Si O O O O O Si O O Si Si Si O O Si O O O O O Si Si Si Si O O O Si O Si O O Si O Si O O O O O O O Si Si O O Si O Si Si O O Si O O O O O Si Hf Hf O Hf Hf O O O Hf O Hf O O O O O O O O O O O Hf Hf O O O O O O O O O O O Hf O O O Hf O Hf Hf O Hf O O Hf O Hf Hf O O Hf O O Hf O O Hf Hf O Hf O O O Hf O Hf O O Hf Tb Ca O O O O O O Tb O O O Tb O Ca Tb O Tb Tb", "tags": "0100100000001111101000011001101000111101010101101010101100100110000111101112121222122222222111221122211212211212121112121222111221112121111212211111111111111111111", "positions_angstrom": [[1.001, 0.464, 6.217], [0.867, 9.371, 9.992], [0.733, 9.462, 5.59], [10.414, 1.648, 5.875], [2.647, 8.641, 12.006], [9.079, 9.995, 8.554], [3.467, 5.588, 7.429], [7.79, 6.24, 5.229], [2.524, 7.428, 5.604], [0.857, 7.606, 7.542], [3.625, 1.691, 6.68], [9.263, 5.832, 5.812], [9.771, 2.518, 12.295], [4.063, 9.552, 11.686], [8.317, 0.397, 11.89], [8.434, 4.684, 12.387], [7.292, 6.644, 11.529], [1.061, 4.887, 7.778], [0.486, 9.904, 12.524], [0.24, 6.236, 8.172], [2.949, 3.075, 7.167], [9.174, 3.035, 7.908], [0.988, 7.881, 5.939], [7.42, 5.036, 11.195], [2.516, 4.546, 11.031], [4.939, 6.402, 5.281], [7.831, 2.153, 5.851], [9.007, 3.501, 13.348], [0.123, 6.444, 9.77], [4.55, 7.909, 7.361], [4.949, 2.078, 10.007], [6.599, 3.22, 7.908], [0.977, 0.293, 7.823], [2.572, 4.368, 8.041], [9.091, 1.602, 11.147], [0.056, -0.031, 9.091], [0.877, 6.231, 11.21], [7.384, 8.88, 10.391], [10.41, 6.859, 5.219], [5.121, 8.091, 11.924], [3.802, 6.824, 6.396], [8.006, 2.355, 10.163], [9.294, 2.764, 6.285], [7.977, 4.816, 9.672], [5.089, 1.95, 6.013], [6.283, 7.73, 10.886], [2.807, 4.004, 9.552], [7.906, 3.385, 8.886], [2.783, 0.402, 11.408], [3.947, 0.714, 7.914], [4.672, 10.091, 13.072], [9.305, 6.053, 7.436], [10.315, 1.175, 10.14], [6.349, 5.993, 7.391], [2.544, 6.19, 11.011], [5.016, 2.993, 11.376], [7.565, 9.588, 8.885], [6.233, 4.165, 5.454], [0.278, 7.218, 12.296], [6.339, 5.727, 5.784], [6.504, 0.295, 8.659], [4.975, 0.66, 9.201], [1.593, 9.802, 11.397], [2.498, 0.951, 5.769], [7.126, 8.416, 7.866], [6.422, 2.822, 6.322], [9.533, 4.225, 5.559], [0.946, 4.573, 11.512], [5.584, 7.067, 9.619], [5.98, 4.296, 11.211], [4.689, 9.867, 10.176], [5.906, 7.376, 8.096], [3.311, 10.207, 16.321], [8.563, 8.068, 19.122], [9.918, 1.733, 17.186], [8.357, 6.525, 22.937], [4.833, 8.336, 19.106], [1.353, 7.779, 21.353], [3.05, 9.277, 19.815], [1.356, -0.195, 21.548], [3.106, 9.191, 21.836], [4.856, 7.779, 21.355], [0.068, 0.051, 18.062], [10.109, 5.375, 23.361], [3.106, 2.568, 23.308], [8.356, 5.053, 21.551], [10.106, 7.815, 23.31], [4.854, 2.529, 21.351], [6.602, 2.567, 23.307], [6.605, 7.818, 23.312], [3.107, 0.128, 23.361], [7.755, 2.698, 13.999], [4.57, 9.74, 17.8], [-0.078, 6.968, 18.393], [3.106, 3.94, 21.836], [10.106, 9.19, 21.839], [1.557, 9.348, 17.51], [2.984, 3.637, 19.624], [10.107, 2.567, 23.306], [6.605, 0.128, 23.366], [1.356, 2.53, 21.352], [6.721, 8.901, 19.684], [1.301, 1.246, 18.986], [3.107, 5.378, 23.364], [6.497, 4.001, 19.694], [8.355, 7.78, 21.355], [4.858, -0.196, 21.547], [1.378, 8.572, 14.135], [1.499, 4.392, 17.085], [4.855, 5.054, 21.548], [3.326, 1.644, 17.338], [6.606, 9.19, 21.841], [8.832, 9.329, 17.544], [1.358, 6.525, 22.935], [4.662, 2.573, 16.23], [3.112, 6.794, 19.021], [8.214, 8.913, 15.621], [8.355, -0.197, 21.552], [8.109, 0.458, 15.366], [4.857, 1.275, 22.935], [5.485, 6.826, 18.081], [8.356, 1.276, 22.936], [4.856, 6.525, 22.937], [6.604, 5.378, 23.361], [6.28, 8.301, 15.892], [5.248, 8.145, 14.223], [4.686, 0.781, 15.231], [10.107, 0.128, 23.362], [1.357, 1.277, 22.935], [3.478, 8.457, 15.108], [-0.278, 9.265, 19.707], [1.516, 7.904, 19.156], [6.605, 3.941, 21.836], [10.183, 3.968, 19.636], [10.107, 3.941, 21.836], [7.883, 6.272, 18.785], [9.896, 8.721, 14.479], [8.485, 4.269, 17.114], [8.298, 4.423, 19.071], [1.359, 5.055, 21.545], [8.439, 2.404, 15.991], [3.102, 7.818, 23.307], [8.355, 2.529, 21.353], [1.284, 3.218, 18.68], [6.683, 0.702, 13.625], [3.6, 1.063, 19.523], [4.697, 4.528, 16.957], [6.609, 2.468, 16.615], [1.856, -0.109, 14.864], [7.239, 8.925, 13.628], [1.377, 6.724, 15.06], [3.511, 3.37, 14.804], [4.585, 5.059, 19.07], [3.54, 3.623, 11.854], [8.506, 6.897, 15.925], [5.366, 2.091, 12.604], [9.058, 8.773, 12.382], [5.122, 6.221, 14.616], [3.191, 1.523, 13.494], [6.564, 6.036, 16.415], [9.788, 3.933, 14.693], [3.158, 5.355, 15.521], [10.28, 5.672, 16.247]]}, "notes_on_the_results": {"known_limit": "Where our DFT code holds a lanthanide's 4f shell in the core, it uses pslibrary's PAW files with an added f projector. That projector was set by agreement with VASP, so a repeat in VASP isn't wholly independent. "}, "run_times": ["melt and quench of 2 cells with the learned potential PET-MAD, 64 runs (163 atoms): 2,043 to 5,479 s each on 4 vCPUs (AMD EPYC, Intel Xeon).", "r²SCAN relaxation in our DFT code, 127 runs (163 atoms): 131 to 1,026 s each on 16 vCPUs (AMD EPYC, Intel Xeon).", "HSE06 single point in our DFT code, 4 runs (163 atoms): 568 to 912 s each on 16 vCPUs (AMD EPYC, Intel Xeon)."]}